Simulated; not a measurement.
{"formula": "C10H11NTe", "space_group": "P-1", "property": "spin–orbit splittings at the band edges", "method": {"name": "r²SCAN with spin–orbit coupling", "program": "dft", "known_error": "In our tests on 11 semiconductors with no atom heavier than tellurium, r²SCAN's split-off energies were typically 5% under the measured ones (in Carrier and Wei, arXiv:cond-mat/0403409), while its gaps are usually too narrow, and its spin splittings have had only one test against measurement (Sakano et al., arXiv:1205.3005)."}, "notes": ["The bands, and so the gap, were made self-consistent with spin–orbit coupling, with no atom moved.", "The crystal has an inversion, which with time reversal keeps every level twofold, so no band's spins are split.", "Coordinates of k are in the reciprocal axes of the conventional cell.", "The remaining notes are on the crystal's structure and ground state.", "In a crystal of molecules, the gap in r²SCAN+rVV10 was typically 35 to 45% narrower than by G₀W₀ in our tests."], "values": {"r²SCAN_gap_without_the_coupling_eV": 3.04, "r²SCAN_gap_with_the_coupling_eV": 3.05, "valence_top_at": "near k = (0.04, 0.13, 0.54)", "conduction_bottom_at": "near k = (0.3, 0.46, 0.65)", "valence_spin_splitting_meV": 0, "valence_spin_splitting_coefficient_α_eV_Å": 0, "conduction_spin_splitting_meV": 0, "conduction_spin_splitting_coefficient_α_eV_Å": 0}, "structure": {"cell": {"a": 7.499, "b": 8.345, "c": 9.141, "alpha": 66.02, "beta": 66.24, "gamma": 83.54}, "sites": [["C", "2i", 0.0598, 0.1683, 0.1937], ["C", "2i", 0.0867, 0.6148, 0.19], ["C", "2i", 0.1196, 0.344, 0.1423], ["C", "2i", 0.1431, 0.648, 0.5955], ["C", "2i", 0.1535, 0.0782, 0.088], ["C", "2i", 0.2746, 0.4257, 0.9788], ["C", "2i", 0.2934, 0.2301, 0.4697], ["C", "2i", 0.3096, 0.158, 0.9286], ["C", "2i", 0.3498, 0.1482, 0.5856], ["C", "2i", 0.3674, 0.3332, 0.8753], ["H", "2i", -0.0002, 0.6599, 0.2924], ["H", "2i", 0.0607, 0.8989, 0.684], ["H", "2i", 0.061, 0.6964, 0.0724], ["H", "2i", 0.1132, 0.7676, 0.5007], ["H", "2i", 0.1017, 0.9443, 0.1308], ["H", "2i", 0.2, 0.5544, 0.5349], ["H", "2i", 0.2415, 0.6342, 0.1607], ["H", "2i", 0.2569, 0.6825, 0.626], ["H", "2i", 0.237, 0.3022, 0.3722], ["H", "2i", 0.3221, 0.5618, 0.9322], ["H", "2i", 0.4849, 0.4, 0.7499], ["N", "2i", 0.0323, 0.4309, 0.2497], ["Te", "2i", 0.4564, 0.0155, 0.7724]], "relaxed_in": "r²SCAN+rVV10", "starting_structure": "a measured one from the Crystallography Open Database"}, "ground_state": {"method": "r²SCAN+rVV10", "program": "dft", "energy_above_hull_meV_per_atom": 292, "magnetic_order": "none"}, "notes_on_the_results": {"notes": ["Without the coupling, neither edge is a threefold level that lies clear of the other bands, so no split-off energy is given.", "The remaining notes are on the crystal's structure and ground state.", "Its volume ends 8% smaller than in the measured structure from which it began. The calculation leaves out thermal and zero-point expansion."]}, "run_times": {"this_property": ["r²SCAN single point, 2 runs (46 atoms): 10 s (3×3×3 k-mesh) and 20 s (96 k-points) on 16 vCPUs (Intel Xeon).", "r²SCAN single point with band energies, 3 runs (46 atoms, 3×3×3 k-mesh): from 15 s (bands at 37 k-points) to 31 s (bands at 93 k-points) on 16 vCPUs (Intel Xeon), summing to 61 s.", "r²SCAN+SOC single point with band energies (46 atoms, 3×3×3 k-mesh, with a search for the band edges over many further k-points): 19 s on 16 vCPUs (Intel Xeon).", "Together these used 29 vCPU-minutes."]}}